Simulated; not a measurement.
{"property": "adsorption energy", "adsorbate": "Si2H6", "adsorbate_name": "disilane", "adsorbate_formula": "H6Si2", "surface": "bare Rh(111)", "series": ["Adsorption of Si2H6 on the close-packed faces of bare metals, changing the metal"], "definition": "The energy of the slab with one adsorbate, less those of the relaxed clean slab and the free adsorbate, so that a negative one means binding. It has no zero-point, thermal or spin–orbit term.", "method": "Plane-wave PAW DFT, with a dipole correction and Gaussian smearing of 0.2 eV, extrapolated to none. r²SCAN+rVV10 relaxed the slabs at a cutoff of 570 eV with a shifted 2×2 mesh, and their energies are single points with a Γ-centred 3×3 mesh. rev-vdW-DF2, vdW-DF2 and RPBE each relaxed the lowest structure and its references again, with no search of its own (so a looser form may be lower in it) and with the slab scaled to its own lattice, at 510 eV (570 for vdW-DF2). The free adsorbate is in a box, at Γ with 0.01 eV of smearing. The DFT code's cutoffs are the middle of a smooth edge, and its single points have its search for lower electronic states. The slab's runs have no spin, though r²SCAN+rVV10 would lower the clean one's free energy at this smearing by 0.10 eV by making it magnetic, which is probably an artefact.", "slab": "The slab was cut from the bulk crystal, with 4 atomic layers. The lowest 2 are held at the bulk's places. Its cell has 64 Rh, and one adsorbate on one side, which is 1.01 per nm².", "search": "The learned potential PET-MAD with D3 and another learned potential proposed poses from 240 starts and 48 further moves. DFT took a few steps in 4 trials, and went on to relax 2. The search was for the whole molecule, and didn't look for its reactions, whose products may lie much lower. Starts were put in contact, so a barrier may lie between the gas and a structure here.", "known_errors": "Against 21 measured energies of atoms, CH₃, CO and NO on late transition metals, most at a higher coverage than ours, r²SCAN+rVV10 failed our check. It missed them by 0.55 eV on average (23% of their mean), always binding too strongly, and changes between like cases by 0.14 eV (38%). The other methods' errors in the energies were 20% in rev-vdW-DF2, 8% in vdW-DF2 and 8% in RPBE. For CO and NO alone r²SCAN+rVV10's error was 51%, and it put CO on another site on 4 of 5 metals where it is measured on top. None of those adsorbates had Si. Against the RPA on its own structures, on Cu, Ru, Mo and TiN, r²SCAN+rVV10 bound molecules more strongly by 0.42 eV on average (44%, in 38 cases), and atoms and radicals by 0.45 eV (12%, in 17). rev-vdW-DF2 did so by 21% and 13%. In 70 random cases, two searches that were at least as thorough as this one differed by over 0.05 eV in five (by up to 1.2 eV, or about 50%), and in a sixth only one of them found a minimum with the molecule whole. So a lower structure is missed in a few per cent or more. In 25 cases, 1.3 to 2 times the area moved the energy by 0.02 eV on average (1%), and 0.19 at most. On ten metallic faces two more held layers moved CO's and O's energies by 0.06 eV on average (2%), and by 0.13 at most.", "outcome": "No start stayed whole when DFT relaxed it, even one that began with no bond to the surface, so there is no value for the whole adsorbate. The rest is for the lowest product of those starts or of the same at other sites, which needn't be the lowest that there is.", "energy_of_that_product_eV": {"r²SCAN+rVV10": -6.6, "rev-vdW-DF2": -5.91, "vdW-DF2": null, "RPBE": -4.63}, "why_null": {"vdW-DF2": "It didn't keep this form in that functional. It is split into 2 × SiH (bonded to the surface's Rh) and 4 × H (bonded to the surface's Rh). Within the adsorbate 4 Si–H and 1 Si–Si bonds opened."}, "agreement": "The 3 functionals agree on the sign. They span 1.97 eV, or 30% of r²SCAN+rVV10's value.", "in_r²SCAN+rVV10": {"geometry": {"about": "A bond here is a distance within 0.4 Å of the sum of two covalent radii, or 0.3 Å with H.", "binding": "It is split into H2Si2 (bonded to the surface's Rh) and 4 × H (bonded to the surface's Rh). Within the adsorbate 4 Si–H bonds opened.", "bonds_to_the_surface": {"adsorbate Si (which had bonds to 3 H and 1 Si) to surface Rh": {"ang": [2.25, 2.25, 2.28, 2.28, 2.31, 2.31], "bond_index_ICOBI": [0.67, 0.67, 0.64, 0.64, 0.53, 0.53]}, "adsorbate H (which had bonds to 1 Si) to surface Rh": {"ang": [1.77, 1.77, 1.8, 1.8, 1.86, 1.86, 1.86, 1.86, 1.87, 1.87, 1.88, 1.89], "bond_index_ICOBI": [0.27, 0.27, 0.26, 0.26, 0.22, 0.22, 0.21, 0.21, 0.22, 0.22, 0.21, 0.21]}}, "height_of_its_lowest_Si_over_the_outermost_Rh_ang": 1.71, "its_most_changed_bonds_free_and_adsorbed_ang": {"Si–Si": [[2.335, 2.91]], "Si–H": [[1.485, 1.491], [1.485, 1.491]]}, "largest_move_in_the_slab_but_for_H_ang": {"Rh": 0.18}, "shortest_distance_to_its_periodic_images_ang": 2.71}, "rVV10's_term_within_the_whole_eV": -0.58, "bader_charges_e": {"warning": "Some basins in these runs were ill defined or lay off the nuclei, so these charges are less sure than usual.", "net_on_the_adsorbate's_atoms": 1.5, "at_its_closest_bonds_before_and_after": {"adsorbate Si (which had bonds to 3 H and 1 Si)": [2.05, 1.75], "adsorbate H (which had bonds to 1 Si)": [-0.68, -0.16], "surface Rh": [-0.06, -0.37]}}, "dipole_of_the_free_adsorbate_debye": 0.0, "work_function_clean_and_covered_eV": [5.23, 4.86], "d_band_centre_of_the_clean_site_from_the_fermi_level_eV": {"Rh": -1.91}, "structure": {"about": "In Å, from the slab's nearest atom, with z along the outward normal.", "cell_ang": [[10.714, 0.0, 0.0], [-5.357, 9.279, 0.0], [0.0, 0.0, 27.0]], "adsorbate": ["Si -2.80 3.21 1.66", "H -2.71 6.19 0.96", "H -5.45 1.58 0.96", "H -2.87 3.24 3.15", "Si -1.35 0.68 1.67", "H 1.28 -0.74 0.97", "H -4.08 -0.79 0.95", "H -1.36 0.60 3.16"], "nearest_atoms_of_the_slab": ["Rh 0.00 0.00 0.00", "Rh -2.72 4.71 -0.01", "Rh -2.75 -0.02 0.01", "Rh -4.12 2.34 0.02", "Rh -4.06 -2.34 -0.07", "Rh -6.79 2.37 -0.07", "Rh 1.27 -2.31 -0.03", "Rh -5.45 0.00 -0.04", "Rh -1.35 6.99 -0.07", "Rh 2.65 0.04 -0.07", "Rh -1.34 2.36 0.08", "Rh -1.39 -2.33 -0.09", "Rh -5.45 4.68 -0.09", "Rh 1.32 2.36 -0.09", "Rh -0.01 4.67 -0.09", "Rh -5.40 -1.52 -2.24", "Rh -6.73 0.79 -2.24", "Rh -5.39 3.11 -2.24", "Rh -2.71 -1.52 -2.24", "Rh -1.38 5.42 -2.24", "Rh -4.06 5.43 -2.24", "Rh -2.72 7.75 -2.24", "Rh -4.05 0.80 -2.23", "Rh -0.04 -1.52 -2.24", "Rh 1.29 0.79 -2.24", "Rh -2.73 3.10 -2.22", "Rh -1.39 0.79 -2.22"]}}, "as_the_other_functionals_relaxed_it": {"rev-vdW-DF2": {"lattice_longer_by_percent": 0.6, "bond_from_its_Si_to_Rh_ang": 2.27}, "RPBE": {"lattice_longer_by_percent": 1.7, "bond_from_its_Si_to_Rh_ang": 2.28}}, "orbital_levels_from_the_vacuum_eV": {"about": "An empty level within 1.2 eV of the vacuum is left out.", "r²SCAN+rVV10": {"free_adsorbate": {"highest_filled": -7.5}}}, "runs_below": "They are those on the slab with its adsorbate, and any that ran out of memory. The references' had like inputs, and are left out with their warnings. The first steps were stopped after six on purpose, which the DFT code can call a failure.", "run_times": ["relaxations with a learned potential, and not DFT (72 atoms): 34 s on one shared H100.", "search for poses with the learned potential PET-MAD-S 1.6.0 and D3 (72 atoms): 839 s on 16 vCPUs (AMD EPYC).", "r²SCAN+rVV10 first steps from several poses in the DFT code (72 atoms): 1,026 s on 8 vCPUs (Intel Xeon).", "r²SCAN+rVV10 relaxation, 2 runs (72 atoms): 177 to 887 s each on 8 vCPUs (AMD EPYC).", "r²SCAN+rVV10 single point (72 atoms): 1,141 s on 8 vCPUs (AMD EPYC).", "rev-vdW-DF2 relaxation (72 atoms): 101 s on 8 vCPUs (AMD EPYC).", "rev-vdW-DF2 single point (72 atoms): 123 s on 8 vCPUs (AMD EPYC).", "vdW-DF2 relaxation (72 atoms): 185 s on 8 vCPUs (AMD EPYC).", "vdW-DF2 single point (72 atoms): 129 s on 8 vCPUs (AMD EPYC).", "RPBE relaxation (72 atoms): 117 s on 8 vCPUs (AMD EPYC).", "RPBE single point (72 atoms): 137 s on 8 vCPUs (AMD EPYC)."]}